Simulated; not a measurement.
{"formula": "NaPdNp2S4", "space_group": "Cmcm", "property": "orbital make-up of the electronic states", "method": {"name": "r²SCAN, with Löwdin's projections of the states", "program": "our DFT code", "known_error": "In our tests on 61 crystals, our DFT code and VASP agreed within 0.05 eV on a centre and 1 point on a share nine times in ten, but another choice of orbitals often changes a share by 10 to 60% of itself, and typically moves a centre by 0.1 eV, or by 0.3 for an early metal's d and 0.7 for a metal's p."}, "notes": ["Our DFT code projects the states on free atoms' orbitals, made orthogonal by Löwdin's method, and our own script averages over energy, so counts and shares are approximate.", "A shell's centre is the mean energy of the middle 80% of its filled states, over all its element's atoms, and its marks are the means around their 10% and 90% points. Its count includes its share of the bonds, so a formally empty shell has one too.", "Energies are from the Fermi level, and states are counted down to −12 eV, or −17 for Np 6d and S 3p. A shell may have gaps between its marks, so its centre is a mean and needn't be a level. Weight in a distant band can pull a mark far out, and the centre too.", "In reality the 5f states of Np are much changed by spin–orbit coupling and by correlation, which are left out, so their figures are only a rough guide.", "Densities of states are of both spins, and are converged to about 5%, except beside narrow peaks and in dips. Those at the Fermi level are averaged over about 0.1 eV, so beside a steep edge they take in its tail.", "The rest of the states lies in shells that aren't named, such as most elements' outer s, or in no orbital, as between the atoms. Most metals' empty p shells aren't projected on, so their neighbours' counts and shares take in part of that weight.", "The d shell of Np is wide enough to take in part of the neighbours' states, so its weight in the filled states and at the Fermi level can be too high.", "The remaining notes are on the crystal's structure and ground state.", "A partly filled 5f shell has several states in r²SCAN, and a calculation can end in one that is up to 0.1 eV per atom above the lowest, with another gap and another ranking of the magnetic orders. In our tests, r²SCAN's volumes for metals with moments on uranium, plutonium or americium ran from 6% too small to 15% too large.", "The ground state's moments on neptunium are the spins alone, without the orbital moments that spin–orbit coupling brings. The real moments on neptunium, and their order, may be quite different, and in many such metals they vanish.", "DFT can miss strong correlation in the 5f bands of neptunium, so the real states at the Fermi level may be quite different.", "r²SCAN can give a metal moments that are too large, or that the real one lacks, and can choose the wrong order."], "structure": {"cell": {"a": 4.016, "b": 13.215, "c": 13.818}, "sites": [["Na", "4c", 0, 0.1123, 0.25], ["Pd", "4c", 0, 0.8403, 0.25], ["Np", "8f", 0, 0.3665, 0.069], ["S", "4a", 0, 0, 0], ["S", "4c", 0, 0.448, 0.25], ["S", "8f", 0, 0.2712, 0.6089]], "relaxed_in": "r²SCAN", "starting_structure": "a calculated one from the Alexandria database"}, "values": {"filled_shells": {"Pd 4d": {"electrons_per_atom": 9.1, "centre_eV": -2.49, "lower_mark_eV": -4.7, "upper_mark_eV": -0.8}, "Np 6d": {"electrons_per_atom": 2.2, "centre_eV": null, "lower_mark_eV": null, "upper_mark_eV": -1.2}, "Np 5f": {"electrons_per_atom": 4.1, "centre_eV": -0.86, "lower_mark_eV": -2.4, "upper_mark_eV": -0.4}, "S 3p": {"electrons_per_atom": 4.6, "centre_eV": -3.48, "lower_mark_eV": -4.9, "upper_mark_eV": -1.4}}, "states_at_the_fermi_level_per_eV_per_atom": 0.32, "mean_states_per_eV_per_atom_in_ranges_from_the_fermi_level": {"−1.5 to 0 eV": 1.03, "−0.3 to 0 eV": 0.56, "0 to 0.3 eV": 0.29, "0 to 1.5 eV": 0.5}, "shares_at_the_fermi_level_percent": {"Np 5f": 50, "S 3p": 23, "Pd 4d": 18, "Np 6d": 6, "the rest": 3}, "states_at_the_fermi_level_per_eV_per_atom_of_its_element": {"Pd 4d": 0.45, "Np 6d": 0.08, "Np 5f": 0.64, "S 3p": 0.14}}, "ground_state": {"method": "r²SCAN", "program": "our DFT code", "energy_above_hull_meV_per_atom": 56, "magnetic_order": "ferromagnetic"}, "notes_on_the_results": {"notes": ["Part of Np 6d lies far down, among the s bands, which pull its lower mark down to −13.0 eV, and can pull its centre too, which comes out at −4.57 eV, so neither is given as a value.", "Within 1.5 eV of the Fermi level the density of states, per eV and atom and averaged over about 0.1 eV, is highest (1.86) at −0.75 eV. It stays above half of that from −1.03 to −0.48 eV. Within 1.5 eV of the Fermi level it is lowest (0.073) at +0.75 eV."]}, "run_times": {"this_property": ["Our DFT code, r²SCAN single point with density of states (16 atoms, 243 k-points, 1,445-point k-mesh for the density of states, spin-polarised): 6.1 min on 16 vCPUs (Intel Xeon)."]}}